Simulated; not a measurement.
{"formula": "Hf2Pd2GaBi", "space_group": "I-42d", "property": "electric field gradients and quadrupole couplings", "method": {"name": "r²SCAN", "program": "dft", "known_error": "In our tests on 74 crystals, 83 quadrupole couplings of various elements lay typically 10% from the measured ones, and within 25% four times in five, though small ones can be far off."}, "notes": ["The gradients are for atoms at rest. Vzz is the tensor's principal value of largest size. A coupling is the size of eQVzz/h, for the isotope's tabulated quadrupole moment Q (Stone, IAEA, INDC(NDS)-0833, 2021, and for Bi arXiv:2503.19488). The gradients are calculated with harder PAW data than usual, which can change the gradients at elements other than Bi by about a tenth.", "Spin–orbit coupling is left out, which can move the gradients at and beside Hf and Bi. In our tests it moved some heavy elements' by next to nothing, and Bi's in Bi₂Se₃ by over half.", "The remaining notes are on the crystal's structure and ground state.", "Without spin–orbit coupling, the gap in r²SCAN of a compound of Pb, Bi or Po can be far wider than the real one, as it is in PbTe and Bi₂Te₃."], "caution": "Some of these results are doubtful; see the notes after them.", "values": {"sites": {"Hf": {"Vzz_1e21_V_per_m2": 8.65, "asymmetry": 0.85, "isotope": "177Hf", "quadrupole_coupling_size_MHz": 705, "highest_NQR_line_MHz": 139}, "Pd": {"Vzz_1e21_V_per_m2": null}, "Ga": {"Vzz_1e21_V_per_m2": -1.45, "asymmetry": 0.0, "isotope": "69Ga", "quadrupole_coupling_size_MHz": 5.98, "highest_NQR_line_MHz": 2.99}, "Bi": {"Vzz_1e21_V_per_m2": 4.68, "asymmetry": 0.0, "Vzz_axis": "along c", "isotope": "209Bi", "quadrupole_coupling_size_MHz": 47.7, "highest_NQR_line_MHz": 7.95}}}, "structure": {"cell": {"a": 6.305, "c": 12.529}, "sites": [["Hf", "8c", 0, 0, 0.2428], ["Pd", "8d", 0.2382, 0.25, 0.125], ["Ga", "4a", 0, 0, 0], ["Bi", "4b", 0, 0, 0.5]], "relaxed_in": "r²SCAN", "starting_structure": "a calculated one from the Open Quantum Materials Database"}, "ground_state": {"method": "r²SCAN", "program": "dft", "energy_above_hull_meV_per_atom": 11, "magnetic_order": "none"}, "notes_on_the_results": {"notes": ["In 10²¹ V/m², Vzz comes out as −9.36 (asymmetry 0.86) at Pd. That isn't given as a value, since it's what is left of large parts that cancel, on which our codes have disagreed.", "By Löwdin's projections, Bi's p orbital along the axis of Vzz holds 1.23 electrons, and the two across it 1.23 each on average. These counts move charge from anions to cations, so they compare only between sites with like neighbours, and to about 0.03 electron. In our tests an imbalance of under 0.2 electron followed the gradient poorly.", "Where the asymmetry is near 1, Vzz's sign and axis say little."]}, "run_times": {"this_property": ["r²SCAN single point with electric field gradients (12 atoms, 147 k-points, 800 eV cutoff): 72 s on 4 vCPUs (AMD EPYC).", "r²SCAN single point (12 atoms, 147 k-points): 32 s on 4 vCPUs (AMD EPYC).", "Together these used 6.9 vCPU-minutes."]}}